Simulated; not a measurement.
{"formula": "Sr2AgZnF8", "space_group": "P-1", "property": "electric field gradients and quadrupole couplings", "method": {"name": "r²SCAN", "program": "dft", "known_error": "In our tests on 74 crystals, none a known magnet or with a U, 83 quadrupole couplings lay typically 10% from the measured ones, but small ones can be far off, and in four salts with nearly degenerate d orbitals Fe's Mössbauer splittings were mostly 1.6 to 3 times too large."}, "notes": ["The gradients are for atoms at rest. Vzz is the tensor's principal value of largest size. A coupling is the size of eQVzz/h, for the isotope's tabulated quadrupole moment Q (Stone, IAEA, INDC(NDS)-0833, 2021). A site's number counts its element's sites in the structure's order.", "The gradients are those of the magnetic state, whose order, uneven filling of the orbitals or slight distortion can give a site a gradient or an asymmetry that the structure's symmetry forbids. Where it makes a site's atoms differ, the largest is given. An NQR line leaves out the hyperfine field of that order, which would split it.", "The remaining notes are on the crystal's structure and ground state.", "r²SCAN can choose the wrong magnetic order, or give one to a crystal that really has none."], "caution": "Some of these results are doubtful; see the notes after them.", "structure": {"cell": {"a": 4.097, "b": 5.474, "c": 8.124, "alpha": 82.49, "beta": 88.67, "gamma": 82.14}, "sites": [["Ag", "1a", 0, 0, 0], ["Sr", "2i", 0.4995, 0.4957, 0.2561], ["Zn", "1b", 0, 0, 0.5], ["F", "2i", 0.0534, 0.2351, 0.3015], ["F", "2i", 0.0553, 0.2362, 0.7769], ["F", "2i", 0.4086, 0.7732, 0.4719], ["F", "2i", 0.4328, 0.7561, 0.9762]], "relaxed_in": "r²SCAN", "starting_structure": "a calculated one from the Alexandria database"}, "values": {"sites": {"Ag": {"Vzz_1e21_V_per_m2": -10.2, "asymmetry": 0.36}, "Sr": {"Vzz_1e21_V_per_m2": 0.68, "asymmetry": 0.98, "isotope": "87Sr", "quadrupole_coupling_size_MHz": 5.02, "highest_NQR_line_MHz": 0.768}, "Zn": {"Vzz_1e21_V_per_m2": 14.8, "asymmetry": 0.14, "Vzz_axis": "at 90° to its shortest bond (to F)", "isotope": "67Zn", "quadrupole_coupling_size_MHz": 43.7, "highest_NQR_line_MHz": 13.0}, "F1": {"Vzz_1e21_V_per_m2": 6.42, "asymmetry": 0.2}, "F2": {"Vzz_1e21_V_per_m2": 9.56, "asymmetry": 0.02}, "F3": {"Vzz_1e21_V_per_m2": 6.39, "asymmetry": 0.11}, "F4": {"Vzz_1e21_V_per_m2": 9.8, "asymmetry": 0.08}}}, "ground_state": {"method": "r²SCAN", "program": "dft", "energy_above_hull_meV_per_atom": 61, "magnetic_order": "ferromagnetic", "kind_of_order_is_decided_in_this_method": false}, "notes_on_the_results": {"notes": ["Where the asymmetry is near 1, Vzz's sign and axis say little.", "The remaining notes are on the crystal's structure and ground state.", "The magnetic order is undecided, since the lowest states are too close to rank with confidence.", "The gap depends on the order: in r²SCAN and on the same k-points, another state, with opposed spins and no net moment, has a gap that is 0.08 eV wider.", "Without a U, the gap in r²SCAN of a compound with moments on an open d shell can be several times too narrow."]}, "run_times": {"this_property": ["r²SCAN single point with electric field gradients (12 atoms, 216 k-points, spin-polarised): 28 s on 16 vCPUs (AMD EPYC)."]}}